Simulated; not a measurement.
{"formula": "Cu3Au2Be2", "space_group": "C2/m", "property": "optical response and colour of a metal", "method": {"name": "r²SCAN", "program": "dft", "known_error": "In our tests on 21 metals, its reflectance near 633 nm missed the measured one by 4 percentage points in the median, but by 19 to 28 in copper, TiN and AuAl₂, and in an earlier test by 38 in VN."}, "notes": ["The spectrum is that of independent particles, without local fields or spin–orbit coupling. The free electrons' damping isn't calculated, but taken as 0.1 eV. The transitions between bands are smeared by 0.1 eV, and their lifetimes, which would smooth peaks and dips, are left out.", "A reflectance is a flat surface's at normal incidence, and the colour is that of its mirror reflection in daylight. They and ε are means over polarisations. The film is free-standing and has that mean ε, and the sunlight is AM1.5G. The sphere is far smaller than the wavelength, and a value for a range is a mean over photon energy.", "r²SCAN puts the filled d bands of Cu and Au too high, so any transitions from them begin too low, in a true metal by some tenths of an eV.", "The lowest plasmon is taken as the first energy at which ε₁ rises through zero with an ε₂ under 2, or under 5 if that zero is sharp."], "values": {"unscreened_plasma_energy_of_free_electrons_eV": 6.85, "least_unscreened_plasma_energy_over_polarisations_eV": 5.95, "polarisation_of_plasmon_and_onset": "in the direction in which the crystal conducts best", "lowest_plasmon_eV": null, "interband_onset_eV": null, "reflectance_percent": {"450 nm": 56, "550 nm": 69, "633 nm": 75, "650 nm": 75}, "permittivity_at_633_nm": {"ε1": -16, "ε2": 14}, "interband_ε2": {"0.5 eV": 48, "0.75 eV": 43, "1 eV": 50, "1.25 eV": 36, "1.5 eV": 23, "2 eV": 13, "3 eV": 8.6, "5 eV": 5.9}, "plasmonic_quality_−ε1/ε2_at_633_nm": 1.1, "colour_CIELAB": {"L*": 87, "a*": 1, "b*": 11, "C*": 11}, "sunlight_absorbed_by_an_opaque_piece_percent": 27, "daylight_through_a_10_nm_film_percent": 32, "width_of_hyperbolic_range_eV": 0.0, "absorption_of_a_small_sphere_in_water_um2_per_um3": {"400 to 700 nm": 22, "700 to 1350 nm": 2.7}, "mean_interband_ε2_from_800_to_2500_nm": 41}, "structure": {"cell": {"a": 8.151, "b": 3.586, "c": 6.158, "beta": 108.68}, "sites": [["Cu", "2a", 0, 0, 0], ["Cu", "4i", 0.1315, 0, 0.4355], ["Au", "4i", 0.3713, 0, 0.2276], ["Be", "4i", 0.3357, 0, 0.8066]], "relaxed_in": "r²SCAN", "starting_structure": "a calculated one from the Alexandria database"}, "ground_state": {"method": "r²SCAN", "program": "dft", "energy_above_hull_meV_per_atom": 6, "magnetic_order": "none"}, "notes_on_the_results": {"notes": ["The free electrons' plasma energy is 6.85 eV (8.1 perpendicular to the bc plane, 6.4 along b and 5.9 along c). The plasmon is given for light polarised in the direction in which the crystal conducts best. That polarisation's ε₁ first rises through zero at 7.50 eV, but with an ε₂ of 3.7 that is too damped to count as a plasmon. With such a loss a zero counts only if its width is under a fifth of its energy, and this one's width is 6.38 eV. That polarisation has no plasmon up to 21 eV.", "For light polarised in the direction in which the crystal conducts best, the ε₂ of the transitions between bands is already over 1 at 0.3 eV, the lowest energy that is looked at, so no onset is given.", "At 633 nm, depending on the polarisation, the reflectance runs from 73 to 76%, a contrast of 3 points.", "The absorption of a small sphere of it in water has no strong, clear peak between 0.5 and 5 eV, but rises to 83 μm² per μm³ by 5 eV. The sphere's plasmon needs ε₁ near −3.5 and a small ε₂.", "From 7.30 eV to 8 eV, the highest that is looked at, ε₁ is negative for one polarisation and positive for another. But to count as hyperbolic it has to be larger in size than ε₂ in both, and no such range is 0.05 eV wide. Within that stretch it comes nearest at 7.84 eV, where ε is −0.66 + 3.2i at 35° from c and 0.45 + 4.1i at 16° from a."]}, "run_times": {"this_property": ["r²SCAN single point with independent-particle optics (7 atoms, 720 k-points, 180-point k-mesh for the optics, 79 bands, k·p interpolation between the k-points): 1.9 min on 4 vCPUs (Intel Xeon)."]}}